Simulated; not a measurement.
{"formula": "Zr3RhGa3", "space_group": "Cmcm", "property": "optical response and colour of a metal", "method": {"name": "r²SCAN", "program": "dft", "known_error": "In our tests on 21 metals, its reflectance near 633 nm missed the measured one by 4 percentage points in the median, but by 19 to 28 in copper, TiN and AuAl₂, and in an earlier test by 38 in VN."}, "notes": ["The spectrum is that of independent particles, without local fields or spin–orbit coupling. The free electrons' damping isn't calculated, but taken as 0.1 eV. The transitions between bands are smeared by 0.1 eV, and their lifetimes, which would smooth peaks and dips, are left out.", "A reflectance is a flat surface's at normal incidence, and the colour is that of its mirror reflection in daylight. They and ε are means over polarisations. The film is free-standing and has that mean ε, and the sunlight is AM1.5G. The sphere is far smaller than the wavelength, and a value for a range is a mean over photon energy.", "The lowest plasmon is taken as the first energy at which ε₁ rises through zero with an ε₂ under 2, or under 5 if that zero is sharp. The strongest peak of energy loss can lie far higher. Over 8 eV ε₁ often grazes zero, so the plasmon can be many eV wide, and another zero could have counted. Its energy hasn't been tested against measurement."], "values": {"unscreened_plasma_energy_of_free_electrons_eV": 3.48, "least_unscreened_plasma_energy_over_polarisations_eV": 2.7, "polarisation_of_plasmon_and_onset": "along a", "lowest_plasmon_eV": 16.42, "interband_onset_eV": null, "reflectance_percent": {"450 nm": 43, "550 nm": 48, "633 nm": 53, "650 nm": 55}, "permittivity_at_633_nm": {"ε1": -2.8, "ε2": 15}, "interband_ε2": {"0.5 eV": 69, "0.75 eV": 39, "1 eV": 34, "1.25 eV": 31, "1.5 eV": 26, "2 eV": 14, "3 eV": 12, "5 eV": 8.3}, "plasmonic_quality_−ε1/ε2_at_633_nm": 0.19, "colour_CIELAB": {"L*": 75, "a*": 2, "b*": 6, "C*": 6}, "sunlight_absorbed_by_an_opaque_piece_percent": 43, "daylight_through_a_10_nm_film_percent": 32, "width_of_hyperbolic_range_eV": 0.0, "absorption_of_a_small_sphere_in_water_um2_per_um3": {"400 to 700 nm": 18, "700 to 1350 nm": 5.4}, "mean_interband_ε2_from_800_to_2500_nm": 36}, "structure": {"cell": {"a": 3.672, "b": 10.276, "c": 13.457}, "sites": [["Zr", "4c", 0, 0.0052, 0.25], ["Zr", "8f", 0, 0.3097, 0.096], ["Rh", "4a", 0, 0, 0], ["Ga", "4c", 0, 0.7381, 0.25], ["Ga", "8f", 0, 0.4085, 0.6026]], "relaxed_in": "r²SCAN", "starting_structure": "a calculated one from the Alexandria database"}, "ground_state": {"method": "r²SCAN", "program": "dft", "energy_above_hull_meV_per_atom": 70, "magnetic_order": "none"}, "notes_on_the_results": {"notes": ["The free electrons' plasma energy is 3.48 eV (4.4 along a, 3.1 along b and 2.7 along c). The plasmon is given for light polarised along a, where the crystal conducts best. That polarisation's ε₁ first rises through zero at 2.83 eV, but with an ε₂ of 9.8 that is too damped to count as a plasmon. The lowest zero that is sharp, or has little loss, is the plasmon at 16.42 eV.", "For light polarised along a, the ε₂ of the transitions between bands is already over 1 at 0.3 eV, the lowest energy that is looked at, so no onset is given. A clear window, in which it stays under 1 just above the plasmon, is looked for only where the plasmon lies under 5 eV.", "At 633 nm, by axis, ε is −9.3 + 16i along a, −0.64 + 12i along b and 1.6 + 18i along c. Depending on the polarisation, it reflects 64% along a, 46% along b and 50% along c, a contrast of 18 points.", "The absorption of a small sphere of it in water has no strong, clear peak between 0.5 and 5 eV, but rises to 48 μm² per μm³ by 5 eV. The sphere's plasmon needs ε₁ near −3.5 and a small ε₂.", "From 1.59 eV to 2.82 eV, ε₁ is negative for one polarisation and positive for another, and that is the widest of several such stretches. But to count as hyperbolic it has to be larger in size than ε₂ in both, and no such range is 0.05 eV wide. Within that stretch it comes nearest at 2.43 eV, where ε is −3.2 + 11i along a, 3.0 + 11i along b and 2.2 + 16i along c."]}, "run_times": {"this_property": ["r²SCAN single point with independent-particle optics (14 atoms, 288 k-points, 144-point k-mesh for the optics, 211 bands, k·p interpolation between the k-points): 3.3 min on 4 vCPUs (Intel Xeon)."]}}